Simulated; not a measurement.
{"formula": "Y7Au2Te2", "space_group": "Imm2", "property": "surface energy and work function", "of": {"face": "(0 1 0)", "terminations": ["Y, with Y at 0.25 Å and Y at 0.93 Å beneath it as cut", "YTe2, with Y at 1.95 Å beneath it as cut"]}, "method": {"name": "r²SCAN on a slab", "program": "dft", "known_error": "In our r²SCAN tests on four faces of Fe and Ni, work functions were 0.25 to 1.0 eV too low, and Fe's mean surface energy matched measurement; other magnets' are untested."}, "notes": ["Those differ slightly, which adds to the error of any difference between the runs, and can by itself fail a check.", "The slab was started in the crystal's magnetic order, and no other was tried at the face.", "The surface stress is rough: in our test on one face of a metal, it went from 0.8 to 1.9 N/m with the mesh and the thickness.", "The cut breaks 15.1 Y–Te (3.14 to 3.20 Å), 10.0 Y–Y (3.71 to 3.80 Å) and 2.5 Y–Au (3.79 Å) bonds per nm², for the two new faces together.", "The slab's two sides differ, so its energy and stress are their means, and any pair of numbers is in the order of the terminations.", "The slab is bare and stoichiometric. A learned potential (PET-OMat) chose its cut and starting positions, from which r²SCAN relaxed it, with its middle held. A reconstruction may have been missed, and no other thickness was tried.", "The values leave out spin–orbit coupling."], "caution": "The crystal's structure or ground state is in some doubt; see the notes after the results.", "values": {"mean_surface_energy_J_per_m2": 0.83, "work_function_eV": [3.31, 3.69], "mean_tensile_surface_stress_averaged_over_directions_N_per_m": 0.9, "outer_atoms_move_out_from_slab_middle_A": [{"Y": 0.09}, {"Y": -0.42, "Te": -0.01}]}, "structure": {"cell": {"a": 4.055, "b": 15.596, "c": 9.824}, "sites": [["Y", "2a", 0, 0, 0], ["Y", "4d", 0, 0.1252, 0.4123], ["Y", "4d", 0, 0.3153, 0.6193], ["Y", "4d", 0, 0.3589, 0.261], ["Au", "4d", 0, 0.2383, 0.9219], ["Te", "2a", 0, 0, 0.6624], ["Te", "2b", 0, 0.5, 0.7567]], "relaxed_in": "r²SCAN", "starting_structure": "a calculated one from the Materials Cloud three-dimensional crystals database, as copied in the data set Massive Atomic Diversity", "slab": {"atoms": 22, "thickness_A": 15.6, "surface_cell": {"a": 4.06, "b": 9.82, "gamma": 90.0}}}, "ground_state": {"method": "r²SCAN", "program": "dft", "energy_above_hull_meV_per_atom": 0, "magnetic_order": "ferromagnetic", "kind_of_order_is_decided_in_this_method": false}, "notes_on_the_results": {"notes": ["Another cut of this face gives 0.81 J/m².", "The remaining notes are on the crystal's structure and ground state.", "Learned potentials relaxed some other structures of this formula and put them higher, and DFT didn't calculate them, so one may still be lower.", "The magnetic order is undecided, since a rougher run with opposed spins, which are slight within the atomic spheres, ended near or below parallel spins and wasn't followed up. DFT often gives a metal weak moments that the real one lacks, so this one's may not be real."]}, "run_times": {"this_property": ["The learned potential PET-OMat, first guess at the structure, which DFT may not use (11 atoms): 10 s on 4 vCPUs (AMD EPYC).", "The learned potential PET-OMat, screening and relaxations of candidate slabs, 3 runs (at most 96 atoms): from 35 s (1 face) to 3.4 min (15 faces) on 16 vCPUs (AMD EPYC), summing to 4.8 min.", "r²SCAN relaxation in a fixed cell, 3 runs (spin-polarised, cell with vacuum): from 4.5 min (22 atoms, 36 k-points, 4 steps) to 14 min (44 atoms, 18 k-points, 6 steps) on 16 vCPUs (AMD EPYC), summing to 28 min.", "r²SCAN single point, 6 runs (spin-polarised): from 4.4 min (11 atoms, 672 k-points) to 9.4 min (44 atoms, 42 k-points, cell with vacuum) on 16 vCPUs (AMD EPYC), summing to 43 min.", "r²SCAN relaxation in a fixed cell, with its SCF unconverged (66 atoms, 12 k-points, spin-polarised, cell with vacuum, 1 step): 4.1 h on 16 vCPUs (AMD EPYC).", "r²SCAN relaxation in a fixed cell (66 atoms, 12 k-points, spin-polarised, cell with vacuum, 5 steps): 4.4 h on 32 vCPUs (Intel Xeon).", "r²SCAN single point, 2 runs (spin-polarised): 4.9 min (11 atoms, 768 k-points) and 11 min (66 atoms, 24 k-points, cell with vacuum) on 16 vCPUs (AMD EPYC).", "Together these used 231 vCPU-hours.", "These runs were for 4 cuts of its faces together."]}}